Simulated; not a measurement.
{"material": "AlN with Mg on 12.5% of the cation sites and Mo on 4.17% of the cation sites, stress-free", "wanted": "its permittivity, stiffness and piezoelectric constants", "series": ["AlN with 3n Mg on cation sites and n Mo on cation sites, in a cell of 48 formula units, stress-free: the number n changes"], "method": "Plane-wave PAW DFT in our DFT code, at 0 K, in a neutral periodic cell of 48 formula units, Al40Mg6Mo2N48, with a smooth cutoff centred at 570 eV (510 in HSE06). Structures were searched with the learned potential PET-MAD, and relaxed on the forces of r²SCAN+rVV10. The cations are in one fixed quasi-random arrangement. The cell's a and c are relaxed, and it keeps its hexagonal shape. Values in r²SCAN, PBEsol, LDA and HSE06 are each relaxed again in that functional, on its own lattice. Gaps are between the last filled and the first empty level on four k-points that include Γ, after a search for lower electronic states. Optical permittivities and Born charges are by perturbation theory, on k-points that our DFT code refines. The ions' harmonic response, the stiffness and the Berry phases are by finite differences on the k-point (¼, ¼, ¼), and in HSE06 on those four points.", "definitions": "Permittivities are relative and at fixed strain, stiffnesses are at fixed field, and piezoelectric constants are the proper ones. All are those of one domain, with no part from moving walls, hopping defects or a change of phase. Axis 3 is c, from a cation to the anion that it bonds along c, and the tensors are averaged about it. d33f = e33/C33 and e31f = e31 − e33·C13/C33 are a clamped film's, kt² = e33²/(e33² + ε₀·ε33·C33), and the sound speed is the longitudinal one at open circuit. The effective polar frequency is that at which one vibration with all the Born charges' strength would give the ions' part of the permittivity. The shifts are means along axis 3, for a field or a strain along it, and linearity is tested only there. Coordinations are Hoppe's effective ones.", "known_errors": ["Mean errors of r²SCAN+rVV10 against measurements at room temperature, with marks that were set beforehand: undoped wurtzites' stiffness, 5% on 15 values (mark 10%); undoped wurtzites' piezoelectric constants, 17% on 6 values (mark 20%); undoped wurtzites' static permittivity, 8% on 5 values (mark 15%); AlScN's stiffness, 5% on 14 values (mark 10%) and 8% on 6 changes with doping (mark 50%); AlScN's piezoelectric constants e, 10% on 11 values (mark 20%) and 22% on 2 changes with doping (mark 50%); AlScN's piezoelectric constants d, 13% on 7 values (mark 30%); d33 in wurtzite alloys other than AlScN, 57% on 4 values (mark 30%), which misses; their gain in d33, 37% on 6 changes with doping (mark 50%); AlN alloys' coupling, 36% on 7 values (mark 30%) and 65% on 2 changes with doping (mark 50%), which misses; AlN alloys' sound speed, 6% on 5 values (mark 7%) and 20% on 3 changes with doping (mark 50%); AlN alloys' static permittivity, 19% on 8 values (mark 20%); wurtzites' optical permittivity, 12% on 11 values (mark 10%) and 37% on 5 changes with doping (mark 50%), which misses.", "For AlN and its alloys alone, the sizes were off by these amounts: static permittivity −35 to +15% (9 values); constants e −13 to +24% (14 values); constants d −22 to +28% (9 values); coupling −4 to +94% (7 values); stiffness −16 to +14% (19 values); optical permittivity −6 to −3% (3 values).", "Most alloys' measured values are films' or resonators', and laboratories differ by up to about half, so that error may not all be the method's. Strained films, GaN's piezoelectric constants and hosts other than AlN, GaN and ZnO weren't checked against measurements.", "Against denser k-meshes, in three alloys, the semilocal permittivities, stiffnesses and e33 moved by 0.2% at most, and the shears' e by under 2%.", "In 8 polar cells VASP, along our DFT code's patterns of shifts, differed on average by 12.6% in the ions' part of ε33, 1.2% in e33 and 0.3% in C33.", "In 12 nitride alloys, the standard deviation between two or three quasi-random arrangements was 0 to 8% in e33, 1 to 12% in d33f and 0 to 5% in ε33."], "phases": {"wurtzite": {"static_permittivity_33": {"r²SCAN+rVV10": 11.32, "r²SCAN": 11.33, "PBEsol": 12.27, "LDA": 12.02, "HSE06": 11.17}, "static_permittivity_11": {"r²SCAN+rVV10": 8.81, "r²SCAN": 8.84, "PBEsol": 9.47, "LDA": 9.24, "HSE06": 8.72}, "optical_permittivity_33": {"r²SCAN+rVV10": 5.13, "r²SCAN": 5.1, "PBEsol": 5.69, "LDA": 5.62, "HSE06": 4.78}, "optical_permittivity_11": {"r²SCAN+rVV10": 4.69, "r²SCAN": 4.67, "PBEsol": 5.15, "LDA": 5.07, "HSE06": 4.46}, "e33_C_per_m2": {"r²SCAN+rVV10": 1.87, "r²SCAN": 1.79, "PBEsol": 1.96, "LDA": 2.08, "HSE06": 1.82}, "e31_C_per_m2": {"r²SCAN+rVV10": -0.6, "r²SCAN": -0.58, "PBEsol": -0.64, "LDA": -0.68, "HSE06": -0.58}, "e15_C_per_m2": {"r²SCAN+rVV10": -0.27, "r²SCAN": -0.25, "PBEsol": -0.29, "LDA": -0.31, "HSE06": -0.27}, "d33_pm_per_V": {"r²SCAN+rVV10": 8.7, "r²SCAN": 8.3, "PBEsol": 10.5, "LDA": 10.8, "HSE06": 8.6}, "d31_pm_per_V": {"r²SCAN+rVV10": -3.2, "r²SCAN": -3.0, "PBEsol": -3.9, "LDA": -4.0, "HSE06": -3.1}, "d15_pm_per_V": {"r²SCAN+rVV10": -2.5, "r²SCAN": -2.3, "PBEsol": -3.0, "LDA": -3.1, "HSE06": -2.5}, "d33f_pm_per_V": {"r²SCAN+rVV10": 6.36, "r²SCAN": 6.09, "PBEsol": 7.36, "LDA": 7.51, "HSE06": 6.25}, "e31f_C_per_m2": {"r²SCAN+rVV10": -1.3, "r²SCAN": -1.23, "PBEsol": -1.44, "LDA": -1.54, "HSE06": -1.27}, "thickness_coupling_kt2_percent": {"r²SCAN+rVV10": 10.6, "r²SCAN": 9.8, "PBEsol": 11.7, "LDA": 12.8, "HSE06": 10.3}, "C33_GPa": {"r²SCAN+rVV10": 293, "r²SCAN": 294, "PBEsol": 267, "LDA": 277, "HSE06": 292}, "C11_GPa": {"r²SCAN+rVV10": 355, "r²SCAN": 354, "PBEsol": 329, "LDA": 346, "HSE06": 354}, "C12_GPa": {"r²SCAN+rVV10": 135, "r²SCAN": 132, "PBEsol": 131, "LDA": 139, "HSE06": 134}, "C13_GPa": {"r²SCAN+rVV10": 110, "r²SCAN": 107, "PBEsol": 108, "LDA": 115, "HSE06": 110}, "C44_GPa": {"r²SCAN+rVV10": 108, "r²SCAN": 108, "PBEsol": 98, "LDA": 102, "HSE06": 108}, "sound_speed_along_c_km_per_s": {"r²SCAN+rVV10": 9.89, "r²SCAN": 9.88, "PBEsol": 9.52, "LDA": 9.64, "HSE06": 9.85}, "gap_eV": {"r²SCAN+rVV10": 1.08, "r²SCAN": 1.09, "PBEsol": 0.9, "LDA": 0.87, "HSE06": 2.08}, "lattice_constants_A": {"r²SCAN+rVV10": [3.157, 4.992], "r²SCAN": [3.16, 5.001], "PBEsol": [3.166, 4.998], "LDA": [3.141, 4.955], "HSE06": [3.157, 4.991]}, "what_explains_them_in_r²SCAN+rVV10": {"c_over_a": 1.581, "mean_u": 0.3852, "least_and_most_buckling_of_a_column_A": [0.41, 0.65], "volume_per_cation_site_A3": 21.54, "density_g_per_cm3": 3.356, "by_element": {"Al": {"coordination": 3.9, "bond_A": 1.888, "bader_charge_e": 2.5, "born_charge_11_33_e": [2.59, 2.74], "shift_against_N_pm_per_MV_per_cm": 0.25, "shift_against_N_pm_per_percent_of_strain": 0.98}, "Mg": {"coordination": 3.9, "bond_A": 2.045, "bader_charge_e": 1.69, "born_charge_11_33_e": [1.83, 2.11], "shift_against_N_pm_per_MV_per_cm": 0.35, "shift_against_N_pm_per_percent_of_strain": 1.58}, "Mo": {"coordination": 3.9, "bond_A": 1.867, "bader_charge_e": 2.27, "born_charge_11_33_e": [3.28, 4.32], "shift_against_N_pm_per_MV_per_cm": 0.26, "shift_against_N_pm_per_percent_of_strain": 2.11}, "N": {"coordination": 3.8, "bond_A": 1.901, "bader_charge_e": -2.39, "born_charge_11_33_e": [-2.52, -2.73]}}, "largest_shear_stress_that_the_held_shape_leaves_GPa": 0.2, "effective_polar_frequency_11_33_per_cm": [626, 549], "ions'_part_of_the_permittivity_33": {"linear": 6.19, "between fields of ±1 MV/cm": 6.18}, "with_the_ions_clamped": {"e33_C_per_m2": -0.42, "C33_GPa": 431}, "ions'_part_of_e33_C_per_m2": {"linear": 2.29, "between strains of ±0.5%": 2.28}}}}, "changes": {"from": "AlN, stress-free", "the wurtzite phase's static permittivity along c": {"r²SCAN+rVV10": 2.17, "r²SCAN": 2.16, "PBEsol": 2.48, "LDA": 2.49, "HSE06": 2.02, "methods_agree_on_the_sign": "yes"}, "the wurtzite phase's e33, in C/m²": {"r²SCAN+rVV10": 0.36, "r²SCAN": 0.33, "PBEsol": 0.37, "LDA": 0.44, "HSE06": 0.29, "methods_agree_on_the_sign": "yes"}, "the wurtzite phase's d33 with its plane clamped, in pm/V": {"r²SCAN+rVV10": 2.44, "r²SCAN": 2.28, "PBEsol": 2.88, "LDA": 3.08, "HSE06": 2.23, "methods_agree_on_the_sign": "yes"}, "the wurtzite phase's thickness coupling kt², in %": {"r²SCAN+rVV10": 3.8, "r²SCAN": 3.4, "PBEsol": 4.1, "LDA": 4.9, "HSE06": 3.2, "methods_agree_on_the_sign": "yes"}, "the wurtzite phase's C33, in GPa": {"r²SCAN+rVV10": -91, "r²SCAN": -90, "PBEsol": -87, "LDA": -94, "HSE06": -89, "methods_agree_on_the_sign": "yes"}}, "r²SCAN+rVV10_structure_of_the_wurtzite_phase": {"cell_A": [[9.47, 0.0, 0.0], [0.0, 10.935, 0.0], [0.0, 0.0, 9.984]], "fractional_positions": {"Al": "0.0071 0.0031 0.0045; 0.1646 0.2513 0.0035; 0.9987 0.1652 0.2530; 0.1626 0.4148 0.2520; 0.0001 0.9998 0.4997; 0.1639 0.2516 0.4982; 0.9996 0.1657 0.7500; 0.1589 0.4115 0.7525; 0.0029 0.5027 0.0015; 0.1665 0.7492 0.0037; 0.0044 0.6681 0.2495; 0.1633 0.9149 0.2522; 0.9991 0.5008 0.4997; 0.1638 0.7535 0.5008; 0.0015 0.6696 0.7500; 0.1645 0.9167 0.7504; 0.3248 0.0025 0.0042; 0.4928 0.2483 0.0077; 0.3287 0.1683 0.2537; 0.5015 0.4144 0.2517; 0.4997 0.2482 0.4890; 0.3246 0.1617 0.7525; 0.3242 0.5023 0.0100; 0.4980 0.7391 0.0040; 0.4894 0.9127 0.2549; 0.5034 0.7520 0.5028; 0.4995 0.9192 0.7405; 0.8417 0.2543 0.0051; 0.6695 0.1735 0.2540; 0.6689 0.9979 0.4979; 0.8354 0.2518 0.5005; 0.6736 0.1646 0.7435; 0.8410 0.4163 0.7484; 0.6734 0.5016 0.0040; 0.8369 0.7413 0.0052; 0.8457 0.9104 0.2545; 0.6699 0.5009 0.4920; 0.8343 0.7469 0.4995; 0.6691 0.6763 0.7491; 0.8370 0.9152 0.7395", "Mg": "0.3308 0.9989 0.4972; 0.3331 0.6689 0.2518; 0.3315 0.5008 0.4819; 0.3311 0.6745 0.7394; 0.8352 0.4188 0.2514; 0.6647 0.6675 0.2504", "Mo": "0.5011 0.4127 0.7453; 0.6680 0.9997 0.9970", "N": "0.9989 0.0022 0.1909; 0.1624 0.2471 0.1912; 0.9975 0.1653 0.4440; 0.1516 0.4111 0.4400; 0.9982 0.0028 0.6932; 0.1645 0.2482 0.6928; 0.9998 0.1664 0.9406; 0.1662 0.4147 0.9404; 0.0114 0.5063 0.1859; 0.1572 0.7578 0.1880; 0.9986 0.6652 0.4417; 0.1525 0.9148 0.4376; 0.0026 0.5019 0.6941; 0.1513 0.7591 0.6899; 0.0001 0.6668 0.9390; 0.1653 0.9177 0.9425; 0.3308 0.0035 0.1931; 0.5007 0.2442 0.1927; 0.3316 0.1786 0.4402; 0.5143 0.4099 0.4436; 0.3329 0.9999 0.7060; 0.5006 0.2444 0.6933; 0.3322 0.1683 0.9434; 0.4992 0.4124 0.9352; 0.3331 0.4832 0.1945; 0.5013 0.7644 0.1815; 0.3340 0.6805 0.4598; 0.5136 0.9155 0.4384; 0.3377 0.4826 0.7009; 0.5134 0.7599 0.6942; 0.3318 0.6631 0.9496; 0.5034 0.9221 0.9426; 0.6686 0.0019 0.1814; 0.8339 0.2382 0.1886; 0.6690 0.1643 0.4434; 0.8334 0.4163 0.4597; 0.6697 0.0019 0.6945; 0.8333 0.2502 0.6946; 0.6652 0.1673 0.9405; 0.8350 0.4160 0.9392; 0.6546 0.4924 0.1827; 0.8438 0.7551 0.1882; 0.6685 0.6652 0.4573; 0.8334 0.9165 0.4432; 0.6650 0.5012 0.6979; 0.8357 0.7511 0.6930; 0.6692 0.6658 0.9396; 0.8325 0.9176 0.9403"}}, "run_times": ["one phase's search with PET-MAD, and its r²SCAN+rVV10 relaxations in our DFT code, 2 runs (96 atoms): 136 to 333 s each on 8 vCPUs (Intel Xeon).", "r²SCAN+rVV10 relaxations and responses to fields and strains, for 1 phase, in our DFT code (96 atoms): 92 s on one H100.", "the phases relaxed again in r²SCAN, in our DFT code, with steps from PET-MAD (96 atoms): 91 s on 8 vCPUs (Intel Xeon).", "r²SCAN relaxations and responses to fields and strains, for 1 phase, in our DFT code (96 atoms): 38 s on one H100.", "the phases relaxed again in PBEsol, in our DFT code, with steps from PET-MAD (96 atoms): 48 s on 8 vCPUs (Intel Xeon).", "PBEsol relaxations and responses to fields and strains, for 1 phase, in our DFT code (96 atoms): 37 s on one H100.", "the phases relaxed again in LDA, in our DFT code, with steps from PET-MAD (96 atoms): 55 s on 8 vCPUs (Intel Xeon).", "LDA relaxations and responses to fields and strains, for 1 phase, in our DFT code (96 atoms): 29 s on one H100.", "HSE06 relaxations and responses to fields and strains, for 1 phase, in our DFT code (96 atoms): 130 s on one H100."]}